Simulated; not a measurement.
{"formula": "Mg2VO3", "space_group": "Immm", "property": "pair of antisites", "of": {"defect": "Mg and V on each other's sites", "charge": 0}, "method": {"name": "r²SCAN+U (U = 1 eV on V) supercell, relaxed in a fixed cell", "program": "dft", "known_error": "It wasn't checked against measurement; in our tests larger cells changed it by up to 0.52 eV, and may change it by more where the two atoms aren't neighbours or leave their sites."}, "notes": ["Two nearby atoms of unlike elements, from among Mg and V, were exchanged in an antiferromagnetic supercell of 96 atoms that repeats every 10.4 Å, and all atoms were relaxed in the fixed cell.", "Only the neutral defect was calculated, though in a crystal with a gap a charged one may cost less.", "The remaining notes are on the crystal's structure and ground state.", "In our tests on oxides, the gap in r²SCAN with a U missed measured ones by 0.5 eV on average, and was about as often too wide as too narrow.", "r²SCAN+U can choose the wrong magnetic order, or give one to a crystal that really has none."], "caution": "Some of these results are doubtful; see the notes after them.", "values": {"energy_to_exchange_two_nearby_atoms_eV": 0.12}, "structure": {"cell": {"a": 2.973, "b": 4.262, "c": 9.061}, "sites": [["Mg", "4i", 0, 0, 0.3336], ["V", "2a", 0, 0, 0], ["O", "2d", 0.5, 0, 0.5], ["O", "4j", 0.5, 0, 0.1734]], "relaxed_in": "r²SCAN+U (U = 1 eV on V)", "starting_structure": "a calculated one from the Open Quantum Materials Database"}, "ground_state": {"method": "r²SCAN+U", "program": "dft", "energy_above_hull_meV_per_atom": 5, "magnetic_order": "antiferromagnetic"}, "notes_on_the_results": {"notes": ["The cheapest pair is Mg–V (3.00 Å), whose exchange takes 0.12 eV.", "The mean distance to the atoms that were nearest to each site goes from 2.11 to 2.15 Å with V on Mg's site (6 O) and from 2.15 to 2.11 Å with Mg on V's site (6 O).", "The exchanged atoms' moments: V +2.2 μB, against +2.2 on its own site. Each is counted in a sphere whose size follows the atom's shortest bond, so part of a change can come from that. The crystal's gap in r²SCAN+U is 2.56 eV, and the swap leaves no level deep in it, and no free electrons or holes. Its filled levels lie up to about 0.3 eV above the valence band.", "With a U, electrons can settle in several states. Those beside the swap weren't fully searched, and no start moved an electron between atoms, so a lower state may have been missed.", "A learned potential (PET-OMat) gave DFT its first guesses, and found no other low minimum by pushing the atoms around this pair, leaving aside any in which it goes back. Also relaxed: Mg–V (3.02 Å), at the same energy.", "The remaining notes are on the crystal's structure and ground state.", "The lowest calculated mixture of competing phases rests on the fitted energy of V, with which that metal's compounds are usually off by 0.1 eV for each of its atoms, and seldom by over 0.3. Alloys and other metal-rich compounds of V are left out in r²SCAN+U, and one of them might lower the mixture."]}, "run_times": {"this_property": ["The learned potential PET-OMat, relaxations of a supercell with an antisite pair (96 atoms, 2 defect positions): 44 s on 16 vCPUs (AMD EPYC).", "r²SCAN+U relaxation in a fixed cell, 3 runs (96 atoms, 6 k-points, spin-polarised, 4 steps): 46 to 50 s each on 16 vCPUs (AMD EPYC), summing to 2.4 min.", "r²SCAN+U single point, 5 runs (spin-polarised): from 7 s (12 atoms, 6×6×6 k-mesh) to 2.3 min (96 atoms, 3×3×3 k-mesh) on 16 vCPUs (AMD EPYC), summing to 5.0 min.", "r²SCAN+U single point (12 atoms, 48 k-points, spin-polarised): 8 s on 4 vCPUs (AMD EPYC).", "Together these used 2.2 vCPU-hours.", "Its runs, timed or not, include those on the perfect crystal."]}}